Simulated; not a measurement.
{"formula": "Li2AgSb", "space_group": "F-43m", "property": "orbital make-up of the electronic states", "method": {"name": "r²SCAN, with Löwdin's projections of the states", "program": "our DFT code", "known_error": "In our tests on 61 crystals, our DFT code and VASP agreed within 0.05 eV on a centre and 1 point on a share nine times in ten, but another choice of orbitals often changes a share by 10 to 60% of itself, and typically moves a centre by 0.1 eV, or by 0.3 for an early metal's d and 0.7 for a metal's p."}, "notes": ["Our DFT code projects the states on free atoms' orbitals, made orthogonal by Löwdin's method, and our own script averages over energy, so counts and shares are approximate.", "A shell's centre is the mean energy of the middle 80% of its filled states, over all its element's atoms, and its marks are the means around their 10% and 90% points. Its count includes its share of the bonds, so a formally empty shell has one too.", "Energies are from the valence-band top, and states are counted down to −12 eV, or −17 for Sb 5s and Sb 5p. A shell may have gaps between its marks, so its centre is a mean and needn't be a level. Weight in a distant band can pull a mark far out, and the centre too.", "The shares of the highest filled and the lowest empty state are means over any states that are degenerate with them. Those within 0.3 eV can differ, since a flatter band nearby can outweigh that state.", "These states are calculated without spin–orbit coupling, which would split Sb 5p.", "The remaining notes are on the crystal's structure and ground state.", "With spin–orbit coupling a gap in r²SCAN is usually too narrow, so it needn't be nearer the real one than the gap without."], "caution": "Some of these results are doubtful; see the notes after them.", "values": {"filled_shells": {"Ag 4d": {"electrons_per_atom": 9.9, "centre_eV": -5.62, "lower_mark_eV": -6.1, "upper_mark_eV": -4.5}, "Sb 5s": {"electrons_per_atom": 1.7, "centre_eV": -10.11, "lower_mark_eV": -10.7, "upper_mark_eV": -5.7}, "Sb 5p": {"electrons_per_atom": 4.6, "centre_eV": -3.24, "lower_mark_eV": -5.9, "upper_mark_eV": -1.2}}, "shares_within_0.3_eV_of_the_valence_band_top_percent": {"Sb 5p": 83, "Ag 4d": 12, "Sb 5s": 1, "the rest": 5}, "shares_within_0.3_eV_of_the_conduction_band_bottom_percent": {"Sb 5s": 14, "Ag 4d": 4, "Sb 5p": 3, "the rest": 79}, "shares_of_the_highest_filled_state_percent": {"Sb 5p": 86, "Ag 4d": 12, "the rest": 2}, "shares_of_the_lowest_empty_state_percent": {"Sb 5s": 53, "the rest": 47}}, "structure": {"cell": {"a": 6.615}, "sites": [["Li", "4a", 0, 0, 0], ["Li", "4c", 0.25, 0.25, 0.25], ["Ag", "4b", 0.5, 0.5, 0.5], ["Sb", "4d", 0.75, 0.75, 0.75]], "relaxed_in": "r²SCAN", "starting_structure": "a measured one from the Crystallography Open Database"}, "ground_state": {"method": "r²SCAN", "program": "our DFT code", "energy_above_hull_meV_per_atom": 0, "magnetic_order": "none"}, "notes_on_the_results": {"notes": ["The rest of the states lies in shells that aren't named, such as most elements' outer s, or in no orbital, as between the atoms. At the conduction-band bottom it is so large that the named shells are a poor description. Most metals' empty p shells aren't projected on, so their neighbours' counts and shares take in part of that weight.", "The remaining notes are on the crystal's structure and ground state.", "Learned potentials relaxed some other structures of this formula and put them higher, and DFT didn't calculate them, so one may still be lower.", "Without spin–orbit coupling, a narrow gap in r²SCAN of a compound of Sb, Te, Hg or Tl can be too wide as well as too narrow."]}, "run_times": {"this_property": ["Our DFT code, r²SCAN single point with density of states (4 atoms, 8×8×8 k-mesh, 15×15×15 k-mesh for the density of states): 8 s on 4 vCPUs (AMD EPYC)."]}}